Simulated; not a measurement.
{"formula": "SrZn2As2", "space_group": "P-3m1", "property": "point defect", "of": {"defect": "Fe on Zn's site"}, "method": {"name": "r²SCAN supercell at one k-point, searched from several starting structures in PBEsol, corrected for its size, and set against HSE06's band edges", "program": "VASP 6.6.1, with our DFT code for the band edges and the permittivity, and pydefect 0.10.1 for the correction", "known_error": "Twenty-nine levels of Ti to Cu, nearly all in tetrahedral semiconductors, were 0.2 eV from measured ones on average, but both in gaps of over 3.5 eV were 0.8 too high; formation energies were 0.5 eV off for Schottky and Frenkel pairs, nearly all in halides, and a like calculation of neutral oxygen vacancies was 0.8 eV off."}, "notes": ["Charges from +2 to −4 were calculated, in a supercell of 50 atoms whose images lie 10.3 Å apart. There, at one mean-value k-point, away from Γ, VASP relaxed 36 defect structures with PBEsol, and then, with r²SCAN, the best at each charge that the defect held. A relaxation stops, often at its first step in the second functional, once it is predicted to gain under 4 meV more in the first or 8 meV in the second, and that gain is counted. One that runs out of steps may have up to 50 meV left. The size correction (after Kumagai and Oba) uses a static permittivity of 17 to 20 by axis.", "Where Fe has a partly filled d or f shell, its levels are less sure, since r²SCAN misplaces such a shell."], "caution": "Some of these results are doubtful; see the notes after them.", "structure": {"cell": {"a": 4.214, "c": 7.271}, "sites": [["Sr", "1a", 0, 0, 0], ["Zn", "2d", "1/3", "2/3", 0.3713], ["As", "2d", "1/3", "2/3", 0.7278]], "relaxed_in": "r²SCAN", "starting_structure": "a calculated one from the Materials Project"}, "values": {"host_band_gap_eV": 1.14, "stable_charges": [1, 0, -1], "transition_levels": [{"charges": "+1/0", "above_valence_band_eV": 0.17, "below_conduction_band_eV": 0.97}, {"charges": "0/-1", "above_valence_band_eV": 0.85, "below_conduction_band_eV": 0.29}], "formation_energy_with_fermi_level_at_valence_band_top_eV": {"+1": 0.31, "0": 0.48, "-1": 1.33, "-2": 3.12}, "formation_energy_with_fermi_level_in_mid_gap_eV": 0.48, "growth_for_these_energies": {"favours_the_defect": "most", "chemical_potentials_from_elements_at_0_K_eV": {"Fe": -0.13, "Zn": -0.57}, "in_equilibrium_with": ["solid SrFe₂As₂ from the Materials Project"]}, "unpaired_electrons": {"+1": 5, "0": 4, "-1": 3}, "capture_of_a_carrier": {"charge_before": -1, "captures": "hole", "zero_phonon_line_eV": 0.85, "relaxation_energy_eV": 0.21, "mean_phonon_energy_meV": 20, "huang_rhys_factor": 10.1, "classical_barrier_to_nonradiative_capture_eV": 0.51, "emission_peak_if_radiative_eV": 0.65, "emission_width_at_300_K_eV": 0.25}}, "ground_state": {"method": "r²SCAN", "program": "our DFT code", "energy_above_hull_meV_per_atom": 0, "magnetic_order": "none"}, "notes_on_the_results": {"notes": ["Aligned by the mean electrostatic potential, HSE06's valence-band top lies 0.19 eV below r²SCAN's, and its conduction-band bottom 0.24 eV above r²SCAN's, whose gap is 0.71 eV with the supercell's settings. Unless it is said below, a deep level stays put while those edges move, so its depth changes by that edge's shift.", "At a charge of 0, with four unpaired electrons and 92% of the atoms' spin on one Fe, it has 4 As at 2.51 to 2.55 Å and 3 Zn at 3.01 Å, where Zn had 4 As at 2.54 to 2.59 Å and 3 Zn at 3.07 Å. At a charge of −1, with three unpaired electrons and 98% of the atoms' spin on one Fe, it has 4 As at 2.55 to 2.59 Å and 3 Zn at 2.89 to 2.96 Å, where Zn had 4 As at 2.54 to 2.59 Å and 3 Zn at 3.07 Å. At a charge of +1, with five unpaired electrons and 83% of the atoms' spin on one Fe, it has 4 As at 2.49 Å and 3 Zn at 3.02 to 3.07 Å, where Zn had 4 As at 2.54 to 2.59 Å and 3 Zn at 3.07 Å.", "At a charge of −1 the defect can capture a hole from the valence-band top, which frees 0.85 eV. The atoms then move, by 1.9 amu^½ Å in mass-weighted distance, and give 0.21 eV to phonons, so the emission peaks at 0.65 eV. Of that relaxation, 0.07 eV is the correction for the cell's size, mostly for the ions' polarisation beyond it. The motion and its forces are only those within the cell. By the forces that set off that motion, the phonons' mean energy is 20 meV, and so the Huang–Rhys factor is 10. That makes the band 0.15 eV wide at half its height in the cold, and 0.25 eV at 300 K. The two states' parabolas cross 0.51 eV up, which is the classical barrier to capture without light. Any error in HSE06's gap passes into these energies. Stiff modes rule the phonons' mean energy, so the Huang–Rhys factor is a lower bound. This isn't the light of a transition within Fe's own d or f shells, which wasn't calculated. In our tests in GaN, this method's emission peaks were 0.15 to 0.9 eV too low.", "With the Fermi level at the valence-band top, the formation energy is 8.22 eV at a charge of −4. By these runs that charge is never stable, and in a larger cell the defect may not keep it.", "The level (+1/0) lies inside r²SCAN's own valence band, and would leave the gap if it moved with that edge to HSE06's. An electron that might trap itself beside it wasn't sought. Only the nearest neighbours are listed, so longer bonds may be left out.", "The remaining notes are on the crystal's structure and ground state.", "Learned potentials relaxed some other structures of this formula and put them higher, and DFT didn't calculate them, so one may still be lower.", "At its size, the gap in r²SCAN is typically 20 to 40% too narrow, by our tests, and can be under half the real one."]}, "run_times": {"this_property": ["Our DFT code, r²SCAN single point (5 atoms, 144 k-points): 5 s on 4 vCPUs (Intel Xeon 6975P-C).", "Our DFT code, HSE06 single point with band energies (5 atoms, 196 k-points, bands at 2 k-points): 94 s on 16 vCPUs (AMD EPYC 7R43).", "Our DFT code, r²SCAN single point with band energies (5 atoms, 196 k-points, bands at 4 k-points): 3 s on 4 vCPUs (Intel Xeon 6975P-C).", "Our DFT code, r²SCAN DFPT Γ-point phonons, permittivity and Born charges with their ground state (5 atoms, 375 k-points, further k-points of its own for the field's response): 43 s on 16 vCPUs (AMD EPYC).", "pydefect, finite-size charge corrections, 39 runs: 2 to 5 s each on 4 vCPUs, summing to 1.9 min.", "Its runs, timed or not, include those on the perfect crystal, and any on an element, but not those behind its hull of competing phases."]}}